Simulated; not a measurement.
{"formula": "SrGa2B2O7", "space_group": "Cmcm", "property": "orbital make-up of the electronic states", "method": {"name": "r²SCAN, with Löwdin's projections of the states", "program": "our DFT code", "known_error": "In our tests on 61 crystals, our DFT code and VASP agreed within 0.05 eV on a centre and 1 point on a share nine times in ten, but another choice of orbitals often changes a share by 10 to 60% of itself, and typically moves a centre by 0.1 eV, or by 0.3 for an early metal's d and 0.7 for a metal's p."}, "notes": ["Our DFT code projects the states on free atoms' orbitals, made orthogonal by Löwdin's method, and our own script averages over energy, so counts and shares are approximate.", "A shell's centre is the mean energy of the middle 80% of its filled states, over all its element's atoms, and its marks are the means around their 10% and 90% points. Its count includes its share of the bonds, so a formally empty shell has one too.", "What a shell has below the lowest energy that is counted, as in the 2s bands of N, O and F, is left out, so its count can be short.", "Energies are from the valence-band top, and states are counted down to −12 eV, or −17 for Ga 4s. A shell may have gaps between its marks, so its centre is a mean and needn't be a level. Weight in a distant band can pull a mark far out, and the centre too.", "The shares of the highest filled and the lowest empty state are means over any states that are degenerate with them. Those within 0.3 eV can differ, since a flatter band nearby can outweigh that state.", "The empty d shell of Sr is projected on for the shares, and not for the counts.", "The d shell of Sr is wide enough to take in part of the neighbours' states, so its weight in the filled states can be too high.", "The remaining notes are on the crystal's structure and ground state.", "The gap in r²SCAN is typically 20 to 30% too narrow, by our tests."], "caution": "Some of these results are doubtful; see the notes after them.", "values": {"filled_shells": {"Ga 4s": {"electrons_per_atom": 0.5, "centre_eV": -5.28, "lower_mark_eV": -6.7, "upper_mark_eV": -2.8}, "Ga 4p": {"electrons_per_atom": 0.8, "centre_eV": -3.18, "lower_mark_eV": -6.0, "upper_mark_eV": -1.3}, "B 2p": {"electrons_per_atom": 1.1, "centre_eV": -4.48, "lower_mark_eV": -7.3, "upper_mark_eV": -2.1}, "O 2p": {"electrons_per_atom": 5.0, "centre_eV": -2.26, "lower_mark_eV": -5.9, "upper_mark_eV": -0.4}}, "shares_within_0.3_eV_of_the_valence_band_top_percent": {"O 2p": 95, "Sr 4d": 2, "the rest": 3}, "shares_within_0.3_eV_of_the_conduction_band_bottom_percent": {"Ga 4s": 29, "O 2p": 8, "Sr 4d": 2, "Ga 4p": 1, "the rest": 60}, "shares_of_the_highest_filled_state_percent": {"O 2p": 96, "Sr 4d": 1, "the rest": 3}, "shares_of_the_lowest_empty_state_percent": {"Ga 4s": 28, "O 2p": 5, "Sr 4d": 2, "the rest": 64}}, "structure": {"cell": {"a": 11.714, "b": 8.369, "c": 5.702}, "sites": [["Sr", "4c", 0, 0.1835, 0.25], ["Ga", "8g", 0.2092, 0.9158, 0.25], ["B", "8g", 0.1093, 0.5962, 0.25], ["O", "4c", 0, 0.6624, 0.25], ["O", "8e", 0.1298, 0, 0], ["O", "8g", 0.1303, 0.4352, 0.25], ["O", "8g", 0.1995, 0.6965, 0.25]], "relaxed_in": "r²SCAN", "starting_structure": "a measured one from the Crystallography Open Database"}, "ground_state": {"method": "r²SCAN", "program": "our DFT code", "energy_above_hull_meV_per_atom": 5, "magnetic_order": "none"}, "notes_on_the_results": {"notes": ["The rest of the states lies in shells that aren't named, such as most elements' outer s, or in no orbital, as between the atoms. At the conduction-band bottom it is so large that the named shells are a poor description. Most metals' empty p shells aren't projected on, so their neighbours' counts and shares take in part of that weight."]}, "run_times": {"this_property": ["Our DFT code, r²SCAN single point with density of states, 2 runs (24 atoms, 80 k-points, 640-point k-mesh for the density of states): 19 to 26 s each on 16 vCPUs (AMD EPYC).", "Of these, the runs added for the analysis of the shells used 5.1 vCPU-minutes.", "Of these, the runs added for the analysis of the band edges used 6.9 vCPU-minutes."]}}